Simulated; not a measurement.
{"material": "amorphous Si₄₀Se₆₀", "family": "infrared chalcogenide glasses", "design": {"base": "Se", "second": "Si", "second_percent": 40, "third": null, "third_percent": 0, "fourth": null, "fourth_percent": 0}, "nominal_atomic_percent": {"Se": 60.0, "Si": 40.0}, "method": "One cell of this glass, which learned potentials quenched from the melt and DFT then relaxed. One cell's values scatter about the glass's. The melts were cooled under a load, which was chosen to bring six trial glasses near their measured densities. So fast a quench leaves more disorder than a real glass has, and the composition may really crystallise or unmix. VASP then calculated the cells in r²SCAN+rVV10 at one k-point, without spin. A learned potential proposes how the ions follow a strain or a field, and directions in which it slides are pinned. That can leave one cell's modulus a fifth too high. The moduli are Voigt's averages, an upper bound. Neighbours are counted within 0.4 Å of the sum of their covalent radii but not across four-membered rings, and their means are over the atoms. The mean bond length averages each kind of bond's median. The formation energy is from the elements' crystals and molecules, with no correction. The electrons' responses are plain r²SCAN's. The spectrum is of independent electrons on a finer mesh, with the empty bands raised by HSE06's shift. Tauc's line is fitted where α is 100,000 to 400,000 per cm. The index is at 1550 nm, from that spectrum alone. The index leaves out the defects' absorption, below the Tauc gap or under 0.25 eV in r²SCAN. A nearly gapless cell's index can be a fifth from the others'.", "check_against_measurements": {"summary": "Against measurements on chalcogenide films and glasses, this method's mean error, and its root-mean-square error in a change, were: density 3% low and 4% (32 cases, and 1 with no value); Young's modulus 14% low and 20% (32 cases); index 7% high and 11% (18 cases); dielectric constant κ 4% high and 24% (8 cases, and 2 with no value); Tauc gap 22% low and 29% (27 cases). Over amorphous materials of all sorts, they were 1% high and 2% for 50 bond lengths, and 1% high and 13% for 53 coordination numbers. Between like materials the Tauc gap did no better than predicting no change. There were too few cases to judge dielectric constant κ. No formation energy or thermal conductivity was compared.", "properties": {"density": {"bar": "met", "least_change_taken_as_resolved": "10%"}, "Young's modulus": {"bar": "missed, with an error in a change of 20%, against a bar of 13% and 44% for predicting no change", "least_change_taken_as_resolved": "22%"}, "refractive index": {"bar": "missed, with an error in a change of 11%, against a bar of 3.5% and 22% for predicting no change", "least_change_taken_as_resolved": "13%"}, "mean bond length": {"bar": "missed, with an error in a change of 2.7% among films, against a bar of 2% and 22% for predicting no change", "least_change_taken_as_resolved": "4%"}, "mean coordination number": {"bar": "missed, with an error in a change of 13% (15% among films), against a bar of 10% and 69% for predicting no change", "least_change_taken_as_resolved": "17%"}}, "failed": {"Tauc gap, between like materials": "an error in a change of 29%, against a bar of 9% and 24% for predicting no change"}}, "atoms_in_the_cell": {"Se": 60, "Si": 40}, "density_g_per_cm3": 3.009, "youngs_modulus_gpa": 12.67, "mean_coordination": 2.8, "mean_bond_length_angstrom": 2.298, "formation_energy_ev_per_atom": -0.321, "bulk_modulus_gpa": 10.43, "shear_modulus_gpa": 4.882, "failures": [], "structure_from_the_learned_potential": {"cubic_cell_side_angstrom": 14.798, "positions_angstrom": {"Se": [[12.936, 9.707, 5.413], [5.081, 14.169, 5.722], [9.345, 11.589, 1.309], [1.504, 11.566, 14.715], [8.0, 11.266, 11.758], [13.416, 8.156, 2.151], [4.105, 2.937, 9.302], [3.045, 9.925, 10.085], [12.663, 13.967, 9.244], [12.79, 11.771, 0.452], [0.34, 12.009, 11.311], [8.711, 0.265, 5.746], [2.136, 9.492, 2.547], [11.266, 7.083, 7.633], [1.053, 2.401, 14.29], [9.511, 4.181, 13.666], [6.883, 2.729, 0.703], [3.681, 8.645, 13.89], [2.493, 12.668, 8.025], [6.098, 10.776, 8.283], [10.809, 7.568, 14.478], [5.166, 13.292, 10.506], [7.501, 6.497, 7.33], [0.786, 6.524, 0.05], [3.533, 8.956, 6.109], [10.223, 14.093, 12.281], [11.724, 2.344, 10.759], [0.056, 3.8, 9.21], [11.462, 10.763, 10.837], [8.865, 13.181, 8.959], [7.057, 14.449, 2.358], [3.465, 14.422, 0.301], [1.826, 6.211, 4.083], [13.695, 14.522, 12.837], [5.355, 11.026, 1.068], [7.76, 4.251, 10.382], [0.755, 6.942, 7.486], [1.917, 12.98, 3.652], [14.735, 14.771, 1.571], [1.93, 0.612, 11.053], [13.31, 4.943, 12.562], [14.207, 10.579, 8.337], [1.112, 7.179, 11.088], [12.608, 1.828, 3.915], [6.151, 2.701, 4.299], [7.243, 6.861, 13.434], [4.083, 5.212, 6.756], [11.775, 12.862, 4.202], [7.233, 11.12, 4.43], [11.202, 0.559, 0.519], [9.92, 8.568, 4.039], [5.077, 1.626, 12.603], [11.036, 5.169, 4.789], [3.407, 3.7, 1.838], [8.545, 7.913, 10.354], [9.377, 9.966, 7.253], [8.213, 6.112, 2.066], [9.529, 2.844, 2.507], [12.757, 4.55, 1.383], [4.925, 6.694, 10.242]], "Si": [[2.241, 3.884, 12.977], [5.201, 11.16, 3.367], [0.323, 1.574, 12.337], [3.675, 5.149, 9.024], [0.695, 5.625, 12.725], [4.186, 13.275, 3.805], [5.776, 3.524, 13.677], [3.238, 10.256, 0.637], [3.238, 7.323, 2.68], [7.103, 6.286, 9.584], [13.835, 3.208, 11.194], [13.006, 14.041, 0.338], [8.325, 12.575, 3.07], [7.522, 4.702, 12.626], [11.022, 8.81, 6.216], [9.791, 12.34, 10.872], [11.844, 6.637, 1.484], [6.738, 0.515, 4.6], [7.033, 12.145, 9.866], [1.751, 13.33, 1.377], [3.86, 4.624, 14.523], [5.21, 2.359, 2.209], [9.839, 14.096, 3.964], [11.999, 9.486, 3.315], [9.142, 7.854, 8.177], [11.545, 3.682, 3.137], [3.306, 2.444, 11.399], [9.019, 6.16, 14.675], [1.387, 5.708, 9.35], [10.212, 6.454, 3.112], [3.075, 6.788, 0.317], [2.603, 6.82, 6.165], [13.284, 11.865, 9.989], [4.205, 11.686, 9.186], [12.02, 0.141, 11.204], [1.324, 11.246, 9.405], [4.123, 9.113, 3.933], [4.649, 0.068, 2.152], [10.807, 1.012, 2.741], [11.436, 11.561, 2.319]]}}, "structure_relaxed_by_dft": {"cubic_cell_side_angstrom": 14.789, "positions_angstrom": {"Se": [[13.056, 8.783, 5.754], [5.102, 14.426, 5.592], [9.805, 11.381, 1.908], [1.964, 11.186, 14.655], [7.78, 11.745, 11.721], [13.272, 8.361, 2.09], [4.02, 3.121, 9.171], [2.754, 10.283, 10.326], [12.347, 14.225, 8.875], [13.443, 12.48, 2.963], [0.114, 12.598, 11.238], [8.772, 0.677, 5.66], [2.697, 9.212, 2.723], [10.858, 6.527, 7.861], [0.864, 2.42, 13.945], [9.47, 3.928, 13.459], [6.84, 2.701, 0.526], [4.11, 8.297, 14.125], [2.277, 12.636, 7.829], [5.835, 10.652, 8.391], [10.877, 7.288, 14.505], [5.008, 13.568, 10.1], [7.147, 6.727, 7.438], [0.701, 6.735, 14.684], [3.532, 9.065, 6.039], [9.735, 0.121, 11.646], [11.658, 2.834, 10.026], [14.681, 4.249, 8.864], [11.274, 11.408, 11.11], [8.67, 13.083, 8.61], [7.292, 14.454, 2.297], [3.804, 14.285, 0.097], [1.564, 6.255, 4.122], [13.117, 0.374, 12.515], [5.656, 11.005, 1.295], [7.64, 4.372, 10.29], [0.891, 7.457, 7.564], [2.083, 13.018, 3.396], [0.194, 14.283, 0.523], [1.75, 0.818, 10.719], [13.219, 5.134, 12.336], [13.896, 10.825, 8.462], [1.104, 7.345, 11.062], [13.057, 1.58, 3.687], [6.212, 2.835, 4.051], [7.317, 6.708, 13.582], [3.984, 5.353, 6.699], [10.986, 12.39, 5.517], [7.344, 11.361, 4.732], [11.519, 14.416, 0.598], [9.882, 8.184, 4.264], [4.938, 1.659, 12.385], [11.147, 4.71, 4.737], [3.247, 3.428, 1.647], [8.302, 8.022, 10.496], [9.609, 9.777, 7.433], [8.447, 5.556, 2.083], [9.941, 2.287, 2.198], [13.009, 4.519, 1.419], [4.696, 6.785, 10.371]], "Si": [[2.121, 3.958, 12.823], [5.315, 11.189, 3.622], [0.04, 1.753, 11.931], [3.564, 5.324, 8.939], [0.623, 5.758, 12.621], [4.331, 13.305, 3.709], [5.65, 3.494, 13.546], [3.665, 9.988, 0.801], [3.453, 6.846, 2.82], [6.841, 6.424, 9.687], [13.713, 3.523, 10.812], [13.183, 12.641, 0.548], [8.492, 12.634, 3.301], [7.467, 4.64, 12.563], [10.99, 8.266, 6.46], [9.52, 12.829, 10.721], [11.96, 6.54, 1.582], [6.823, 0.668, 4.453], [6.832, 12.258, 9.687], [2.035, 13.139, 1.069], [3.719, 4.555, 14.437], [5.189, 2.307, 2.05], [9.998, 14.079, 4.286], [11.998, 9.201, 3.772], [8.956, 7.782, 8.351], [11.787, 3.328, 2.997], [3.169, 2.559, 11.211], [9.129, 5.844, 14.662], [1.327, 5.994, 9.239], [10.343, 6.138, 3.188], [2.976, 6.639, 0.46], [2.556, 7.025, 6.041], [13.03, 12.322, 9.968], [3.97, 11.785, 9.105], [11.758, 0.669, 10.729], [1.059, 11.537, 9.45], [4.782, 8.882, 4.04], [4.846, 14.769, 2.008], [11.298, 0.472, 2.654], [11.538, 11.456, 3.475]]}}, "run_times": ["melt and quench on a learned NEP in LAMMPS, and an anneal on PET-MAD-S 1.6, 6 runs (100 atoms): 1,048 to 1,124 s each on 4 vCPUs (AMD EPYC).", "r²SCAN+rVV10 relaxation in VASP, 6 runs (100 atoms): 544 to 4,721 s each on 16 vCPUs (AMD EPYC, Intel Xeon).", "r²SCAN response to a field in VASP, 4 runs (100 atoms): 895 to 1,597 s each on 16 vCPUs (AMD EPYC, Intel Xeon).", "r²SCAN+rVV10 force constants in VASP, 4 runs (100 atoms): 420 to 1,050 s each on 16 vCPUs (AMD EPYC, Intel Xeon).", "r²SCAN+rVV10 elastic constants in VASP, 6 runs (100 atoms): 828 to 1,642 s each on 16 vCPUs (AMD EPYC, Intel Xeon).", "HSE06 levels in VASP, 4 runs (100 atoms): 131 to 189 s each on 16 vCPUs (AMD EPYC, Intel Xeon).", "r²SCAN optical spectrum in VASP, 4 runs (100 atoms): 361 to 516 s each on 16 vCPUs (AMD EPYC, Intel Xeon)."]}